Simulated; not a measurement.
{"property": "migration barrier of a dopant or an impurity", "host": "InGaAs2", "host_structure": "ordered zinc-blende", "guest": "Si", "defect": "interstitial Si", "charge": 2, "unpaired_electrons": 0, "choice_of_charge": "A rough first look in r²SCAN tried the charges +4, +2 and 0. This one was taken as the lowest of those over part of the gap. It needn't be the stable one at a given Fermi level.", "definition": "The highest point of the lowest path that was found on which the guest can travel without end in at least one direction, counted from the defect's lowest form (a form is a relaxed local minimum), at a fixed charge and spin. As for diffusion in equilibrium, the path needn't pass through that form, though a guest that starts there has to get out of it first. The guest may take a host atom's site while that atom stays beside it (within 3.3 Å for the lowest form, unless the path has a lower one, and about 4.7 Å on the way, or 0.3 Å more in the larger cell). It leaves out the energy to form the defect, and any trapping at others.", "method": "Plane-wave PAW DFT in our DFT code, on the host's r²SCAN lattice, with the supercell fixed and all atoms free. Forms were relaxed from many starts and joined by climbing-image elastic bands, in r²SCAN at 420 eV, in 64 sites with 2×2×2 k-points. The search then went on from its low forms and hops in 144 sites with one mean-value k-point. In all it took 141 relaxations and 104 bands in r²SCAN. r²SCAN's barrier is from single points on the deciding structures, at 520 eV with 2×2×2 k-points. HSE06's adds to each of those the change from r²SCAN to HSE06 in the 64-site cell, where both relaxed the forms and the bands. HSE06 had no search of its own. The barrier has no spin polarisation. Single points at 420 eV, with the searches' k-points, then tested the lowest form and the highest saddle against r²SCAN's triplet and, if that lay under 2.5 eV above, against a start with opposite spins. Warnings about magnetism can come from those. A charged cell has a uniform background, and no correction, which would nearly cancel in a barrier. There is no zero-point, thermal, spin–orbit or added dispersion term.", "known_errors": "Against measured barriers of interstitials, r²SCAN missed 13 in covalent semiconductors, mostly silicon, by 0.11 eV on average (at worst 0.75 too low); 5 of H, Li and He in TiO₂, SnO₂ and In₂O₃ by 0.42 eV on average (at worst 1.15 too low); and 10 loosely measured ones, most in nitrides, by 0.43 eV on average (at worst 1.15 too low). HSE06 did about as well. None was of a halogen or in HfO₂, ZrO₂ or Al₂O₃, and a measured barrier can include trapping or be along a harder direction. The search can miss a lower form or path. A second one, with other random starts and twice the effort, moved 3 of 97 barriers by over 0.1 eV. VASP, on the same structures, came within 0.02 eV of 18 r²SCAN barriers of closed-shell defects in hosts with a gap, on average, and 0.11 at worst.", "migration_barrier_eV": {"r2SCAN": 0.77, "HSE06": 0.89}, "r2SCAN_barrier_is_for_travel": "within the (0 0 1) plane", "directions": {"about": "These are r²SCAN's as relaxed, and those by extent count from form A. Directions and planes are in the conventional cell, and stand for their equivalents, which together may span more dimensions than one path does. All but the lowest had a lighter search, and so are upper bounds.", "r2SCAN_barriers_by_extent_of_travel_eV": {"within the (0 0 1) plane": 0.76, "in all three dimensions": 1.13}}, "path": {"about": "Structures and energies here are r²SCAN's as relaxed, before the final single points, and energies count from form A. A letter stands for all of a form's copies by symmetry, and a hop may be taken either way. Up to five of the lowest forms are listed, with those on the path. Other atoms than those named may lie well off their sites.", "forms": {"A": {"r2SCAN_energy_eV": 0.0, "is": "Si between the sites. Nearest to the guest are 4 As at 2.48 Å and 4 Ga at 3.09 Å."}, "B": {"r2SCAN_energy_eV": 0.16, "is": "Si on a site of Ga, with a displaced Ga atom 2.7 Å from it. Nearest to the guest are 4 As at 2.43 to 2.46 Å and 1 Ga at 2.68 Å."}, "C": {"r2SCAN_energy_eV": 0.21, "is": "Si between the sites. Nearest to the guest are 4 As at 2.61 to 2.62 Å, 2 Ga at 3.06 to 3.07 Å and 4 In at 3.09 to 3.10 Å."}, "D": {"r2SCAN_energy_eV": 0.23, "is": "Si 0.6 Å from a site of Ga, with a displaced Ga atom 2.3 Å from it. Nearest to the guest are 1 Ga at 2.28 Å and 3 As at 2.37 to 2.40 Å."}, "E": {"r2SCAN_energy_eV": 0.26, "is": "Si on a site of Ga, with a displaced Ga atom 3.1 Å from it. Nearest to the guest are 4 As at 2.40 to 2.49 Å."}, "F": {"r2SCAN_energy_eV": 0.26, "is": "Si between the sites. Nearest to the guest are 3 As at 2.55 to 2.63 Å, 2 Ga at 2.70 Å, 1 In at 2.81 Å and 1 In at 3.02 Å."}, "G": {"r2SCAN_energy_eV": 0.57, "is": "Si between the sites, with a displaced Ga atom 2.3 Å from it. Nearest to the guest are 1 Ga at 2.28 Å and 2 As at 2.28 to 2.29 Å."}}, "hops": [{"hop": 1, "between": ["G", "D"], "largest_moves": "Ga by 1.4 Å and Si by 0.8 Å", "r2SCAN_energies_along_it_eV": [0.57, 0.62, 0.76, 0.44, 0.23], "is_the_highest": true}, {"hop": 2, "between": ["F", "D"], "largest_moves": "Si by 1.8 Å, Ga by 1.4 Å and As by 1.2 Å", "r2SCAN_energies_along_it_eV": [0.26, 0.29, 0.41, 0.7, 0.3, 0.23]}], "a_sequence_of_hops_that_repeats": [1, 1, 2, 2], "at_the_highest_saddle": "Nearest to the guest are 1 Ga at 2.24 Å and 2 As at 2.30 to 2.33 Å.", "r2SCAN_top_of_the_lowest_path_found_that_passes_through_A_as_relaxed_eV": 1.04}, "r2SCAN_as_relaxed_by_sites_in_the_supercell_eV": {"64": 0.84, "144": 0.76, "64, for the larger cell's form and saddle": 0.84}, "structures": {"about": "The cells are the host's r²SCAN ones. The atoms are those within 4.5 Å of the guest, in Å from it, as r²SCAN relaxed them. The saddle needn't lie beside the lowest form.", "space_group": "P-4m2 (115)", "conventional_cell_ang": [[4.153, 0.0, 0.0], [0.0, 4.153, 0.0], [0.0, 0.0, 5.924]], "supercell_ang": [[12.458, 0.0, 11.847], [0.0, 12.458, 11.847], [0.0, -12.458, 11.847]], "lowest_form": ["Si 0.00 0.00 0.00", "As 2.07 0.00 1.37", "As -2.07 0.00 1.37", "As 0.00 -2.07 -1.37", "As 0.00 2.07 -1.37", "Ga 2.18 -2.19 0.00", "Ga 2.19 2.19 0.00", "Ga -2.19 2.19 0.00", "Ga -2.19 -2.19 0.00", "In 0.00 0.00 3.14", "In 0.00 0.00 -3.14"], "highest_saddle": ["Si 0.00 0.00 0.00", "Ga -1.89 -1.06 -0.55", "As 1.71 -0.42 -1.49", "As -0.52 1.78 1.41", "As -0.80 -2.55 1.17", "Ga 3.70 -0.47 -0.04", "In 1.56 1.66 3.02", "In 1.38 1.69 -3.12", "Ga -0.67 3.76 -0.16", "In 1.38 -2.51 2.83", "As 3.50 1.62 1.27", "As -3.66 -0.65 -1.94", "In 1.31 -2.59 -3.04", "As 1.39 3.71 -1.49", "In -2.81 1.52 2.81", "As 3.44 -2.58 1.23"]}, "warnings_in_any_run_including_those_set_aside": {"cutoff_below_recommended": "The cutoff of 420 eV is below the recommended 500 eV.", "barrier_in_doubt": "The path is highest at an end point, so it has no barrier, to the accuracy of force_tolerance.", "neb_end_point": "The last end point is at least 0.013 eV higher than another geometry on the same side of the energy maximum, so the barrier from this end point is underestimated.", "lost_moment": "An atom or the cell lost its initial magnetic moment."}, "run_times": ["a first look at one charge, with several r²SCAN relaxations side by side, in our DFT code (65 atoms): 1,163 s on 16 vCPUs (AMD EPYC).", "a stretch of the search, which is many r²SCAN relaxations and elastic bands, in our DFT code, 11 runs (65 to 145 atoms): 600 to 6,793 s each on 16 vCPUs (AMD EPYC).", "r²SCAN single point, in our DFT code, 2 runs (65 atoms): 95 to 107 s each on 16 vCPUs (AMD EPYC).", "r²SCAN single point, at the higher cutoff and on the finer mesh, in our DFT code, 7 runs (145 atoms): 275 to 329 s each on 16 vCPUs (AMD EPYC).", "relaxations in r²SCAN and then in HSE06, in our DFT code, 2 runs (65 atoms): 315 to 427 s each on 16 vCPUs (AMD EPYC).", "elastic bands in r²SCAN and then in HSE06, with their ends' relaxations, in our DFT code, 5 runs (65 atoms): 1,522 to 2,223 s each on 16 vCPUs (AMD EPYC).", "HSE06 single point, in our DFT code (65 atoms): 315 s on 16 vCPUs (AMD EPYC).", "r²SCAN single points that test a closed shell against spin-polarised states, in our DFT code (145 atoms): 770 s on 16 vCPUs (AMD EPYC).", "r²SCAN and HSE06 single points that test a closed shell against spin-polarised states, in our DFT code, 2 runs (65 atoms): 1,795 to 2,151 s each on 16 vCPUs (AMD EPYC)."]}